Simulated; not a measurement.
{"formula": "YAuOSe", "space_group": "Cmme", "property": "elastic stiffness", "method": {"name": "r²SCAN, from the stresses under strains of about 1% with the atoms relaxed, at 0 K", "program": "dft", "known_error": "In our tests of r²SCAN on semiconductors and insulators without moments, the bulk modulus was typically 6% from the measured one (167 crystals), and the shear modulus 4%, mostly too high (57)."}, "notes": ["The constants are the independent ones, in Voigt's notation, with x along a and y in the plane of a and b.", "The first three moduli are a polycrystal's, as Hill's means of Reuss's and Voigt's bounds, and they give the sound speeds and the Debye temperature. The hydrostatic bulk modulus is a single crystal's, in the limit of zero pressure. The minimum conductivity is Cahill's estimate of what vibrations alone would carry in the same solid fully disordered, at high temperature, and isn't the crystal's.", "An elastically stable crystal can still have unstable vibrations.", "The values leave out spin–orbit coupling.", "The remaining notes are on the crystal's structure and ground state.", "With spin–orbit coupling a gap in r²SCAN is usually too narrow, so it needn't be nearer the real one than the gap without."], "caution": "The crystal's structure or ground state is in some doubt; see the notes after the results.", "structure": {"cell": {"a": 5.588, "b": 5.62, "c": 9.58}, "sites": [["Y", "4g", 0, 0.25, 0.3865], ["Au", "4e", 0.25, 0.25, 0], ["O", "4b", 0.25, 0, 0.5], ["Se", "4g", 0, 0.25, 0.7799]], "relaxed_in": "r²SCAN", "starting_structure": "a calculated one from the Open Quantum Materials Database"}, "values": {"bulk_modulus_GPa": 90.1, "shear_modulus_GPa": 39.3, "young_modulus_GPa": 103, "poisson_ratio": 0.31, "elastically_stable": true, "elastic_constants_GPa": {"C11": 180, "C12": 47.2, "C13": 68.6, "C22": 183, "C23": 48.3, "C33": 128, "C44": 20.1, "C55": 37.6, "C66": 45.7}, "density_g_per_cm3": 8.41, "hydrostatic_bulk_modulus_GPa": 89.2, "bulk_modulus_bounds_GPa": [89.2, 91.0], "shear_modulus_bounds_GPa": [36.2, 42.5], "universal_anisotropy_index": 0.89, "bulk_over_shear_modulus": 2.29, "young_moduli_along_x_y_z_GPa": [140, 161, 96.6], "linear_compressibilities_along_x_y_z_per_TPa": [2.73, 3.43, 5.05], "longitudinal_sound_speed_km_per_s": 4.12, "transverse_sound_speed_km_per_s": 2.16, "mean_sound_speed_km_per_s": 2.42, "debye_temperature_K": 271, "minimum_lattice_thermal_conductivity_W_per_m_K": 0.66}, "ground_state": {"method": "r²SCAN", "program": "dft", "energy_above_hull_meV_per_atom": 59, "magnetic_order": "none"}, "notes_on_the_results": {"notes": ["The remaining notes are on the crystal's structure and ground state.", "In our tests on compounds of Rh, Ir, Pd, Pt or Au with oxygen or a halogen, so narrow a gap in r²SCAN was typically 45 to 65% narrower than HSE06's, which may itself be too wide."]}, "run_times": {"this_property": ["r²SCAN relaxation in a fixed cell for the elastic constants, 7 runs (8 atoms, 384 k-points): from 13 s (2 steps) to 30 s (5 steps) on 16 vCPUs (Intel Xeon), summing to 2.6 min."]}}